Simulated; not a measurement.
{"material": "P2₁/c Pd₇Se₂(001) on Fm-3m ScAs(100)", "family": "joints between two conductors", "design": {"substrate": "ScAs", "film": "Pd7Se2", "fit": 1}, "method": "One abrupt interface between two stoichiometric slabs in vacuum, at 0 K, with the film strained to the substrate. Indices are on the axes of each space group's standard setting. Each crystal was relaxed beforehand in r²SCAN+rVV10 in VASP. The learned potential PET-MAD ranked its faces and endings, and with D3 chose the arrangement, and but for magnetic metals and some other magnets set the film's thinning and inner displacements and each slab's far face, which DFT holds as they are. r²SCAN+rVV10 in our DFT code (PAW, 480 eV, dipole correction) relaxed up to 6 Å on each side of the interface, and the same atoms of each slab alone, for up to three pairs of endings. The values are those of the pair with the highest work of separation less the cost of its two cuts, which is the potential's less what the bare slabs gain in DFT.", "check_against_measurements": {"summary": "The works were compared with published values for 30 pairs. The 6 pairs of solid elements, whose values rest on estimated surface energies, were 0.27 J/m² off (root mean square), but the 24 of a metal on a carbide, nitride or boride, mostly measured as liquid drops and then raised by 28% (the median by which the solid metals' calculated surface energies exceed their liquids' measured surface tensions), were 1.3 J/m² too high on average, and their differences hardly beat predicting none (1.15 against 1.26 J/m²). The work functions of 41 faces, nearly all of elements, were 0.31 eV off, and 0.11 eV too low on average. Works between other compounds, and the distance, are unchecked. About a fifth of the library was added after this comparison: most of its magnets, ordered alloys and semimetals, every crystal of over 24 atoms, and those with Pr, Nd or a noble gas.", "properties": {"work of separation": {"bar": "missed, with an error in a change of 1.18 J/m², against a bar of 0.45 and 1.44 for predicting no change", "least_change_taken_as_resolved": "1.45 J/m²"}, "contact potential": {"bar": "missed, with an error in a change of 0.41 eV, against a bar of 0.30 and 0.82 for predicting no change", "least_change_taken_as_resolved": "0.45 eV"}}}, "warnings": ["Nothing tests how far the two crystals would react in time, or whether this interface could be grown. Other faces, endings or oxygen contents can give very different values."], "caution": "Some of these results are doubtful; see the notes after them.", "substrate": {"formula": "ScAs", "space_group": "Fm-3m", "lattice_lengths_A": [5.47, 5.47, 5.47], "face": "(100)", "cells_in_the_ending": 1, "outer_planes_before_relaxing": "ScAs, ScAs at 2.7 Å", "on_the_relaxed_bare_face": "each element's outermost atom lies at a depth of 0.0 Å for As and 0.2 Å for Sc", "bare_work_function_eV": 4.34}, "film": {"formula": "Pd7Se2", "space_group": "P2_1/c", "lattice_lengths_A": [5.568, 5.364, 9.458], "face": "(001)", "cells_in_the_ending": 1, "outer_planes_before_relaxing": "Pd, Pd at 0.7 Å, PdSe at 1.3 Å, Pd at 2.0 Å", "on_the_relaxed_bare_face": "each element's outermost atom lies at a depth of 0.0 Å for Se and 0.3 Å for Pd", "note": "The lattice lengths are the unstrained crystal's, and the bare levels the strained film's.", "bare_work_function_eV": 4.99}, "fit": "1 cell of Pd₇Se₂(001) on 2 of ScAs(100), with [100] along [001], in 29.9 Å² and 47 atoms; the film is strained by +2.0% and −1.8% in the plane and +0.0% along its normal", "values": {"work_of_separation_J_per_m2": 1.89, "shortest_distance_across_A": 2.48, "contact_potential_eV": 0.65}, "standard_errors": {}, "definitions": {"work_of_separation_J_per_m2": "The energy to part the interface into two relaxed slabs, with the film still strained.", "shortest_distance_across_A": "The shortest distance between an atom of the substrate and one of the film.", "contact_potential_eV": "The film's work function less the substrate's, on the bare faces that join."}, "search": ["the learned potential PET-MAD, with D3's dispersion, relaxed 32 placings of 2 pairs of endings, and has a work of separation of 2.12 J/m² for this one", "ScAs ends, before relaxing and in one cell of its face, in ScAs, ScAs at 2.7 Å", "Pd₇Se₂ ends, before relaxing and in one cell of its face, in Pd, Pd at 0.7 Å, PdSe at 1.3 Å, Pd at 2.0 Å"], "other_endings": ["in the same DFT with Pd₇Se₂ ending in Pd, PdSe at 0.6 Å, Pd at 1.3 Å, Pd at 2.1 Å, which ranks 0.19 J/m² behind: contact potential +0.99 eV and work of separation 1.71 J/m², with a bare work function of 5.33 eV for Pd₇Se₂ and Pd–As nearest across (its joined cell's furthest atom, of Pd, moved 1.03 Å; less sure, for a slab that may have changed form)"], "bonding": "shortest distance across 2.48 Å (Pd–As, the film's atom first); contacts within 1.17 times their covalent radii and 0.7 Å of both atoms' shortest: Pd–As 13.4 per nm² at 2.48–2.71 Å, Pd–Sc 13.4 per nm² at 2.61–3.03 Å, Se–Sc 3.3 per nm² at 2.94 Å", "structure": {"cell_A": [[3.868, 3.868, 0.0], [-3.868, 3.868, 0.0], [0.0, 0.0, 40.32]], "symbols": "Sc As Sc As Sc As Sc As Sc As Sc As Sc As Sc As Sc As Sc As Pd Se Pd Pd Pd Pd Se Pd Pd Pd Se Pd Pd Pd Pd Se Pd Pd Pd Se Pd Pd Pd Pd Se Pd Pd", "substrate_atoms": 20, "positions_from_the_learned_potential_A": [[-0.0, 0.0, 7.29], [1.94, 1.94, 7.11], [1.93, 1.94, 9.91], [3.87, 3.87, 9.93], [0.0, 0.0, 12.65], [1.93, 1.93, 12.65], [-1.91, 5.79, 15.4], [-0.01, 0.01, 15.34], [-0.01, 0.15, 17.99], [-1.91, 5.82, 18.22], [-0.0, 3.87, 7.29], [-1.93, 1.94, 7.11], [-1.93, 1.94, 9.91], [-0.0, 3.87, 9.93], [0.0, 3.87, 12.65], [1.93, 5.8, 12.65], [1.92, 5.81, 15.35], [0.01, 3.85, 15.39], [-0.04, 3.8, 18.12], [1.85, 5.82, 18.04], [-1.61, 4.12, 32.49], [0.01, 7.26, 33.21], [-0.21, 1.63, 32.05], [0.87, 5.47, 31.82], [2.28, 2.94, 31.3], [-2.68, 3.97, 30.07], [-0.02, 3.56, 30.53], [2.48, 5.22, 29.58], [-0.27, 5.58, 29.07], [0.96, 2.45, 28.47], [-0.08, 0.08, 27.89], [-1.51, 3.52, 27.64], [1.57, 4.7, 27.08], [-0.89, 6.09, 26.28], [0.29, 1.42, 25.72], [-0.14, 3.86, 25.47], [-2.43, 2.79, 24.99], [2.07, 3.95, 24.35], [-1.43, 5.08, 23.69], [-3.53, 3.95, 22.97], [-0.25, 2.5, 23.08], [0.93, 5.53, 22.41], [2.28, 3.12, 21.67], [-2.42, 4.5, 20.68], [0.03, 3.71, 20.91], [-1.07, 1.61, 20.32], [0.05, 6.07, 19.83]], "relaxed_positions_A": [[-0.0, 0.0, 7.29], [1.94, 1.94, 7.11], [1.93, 1.94, 9.91], [3.87, 3.87, 9.93], [0.0, 0.0, 12.65], [1.93, 1.93, 12.65], [-1.92, 5.79, 15.39], [-0.0, 0.01, 15.35], [-0.02, 0.12, 17.99], [-1.92, 5.81, 18.26], [-0.0, 3.87, 7.29], [-1.93, 1.94, 7.11], [-1.93, 1.94, 9.91], [-0.0, 3.87, 9.93], [0.0, 3.87, 12.65], [1.93, 5.8, 12.65], [1.92, 5.8, 15.36], [0.0, 3.85, 15.39], [-0.04, 3.79, 18.12], [1.86, 5.81, 18.05], [-1.6, 4.16, 32.53], [0.02, 7.31, 33.24], [-0.2, 1.67, 32.09], [0.87, 5.51, 31.86], [2.29, 2.98, 31.34], [-2.68, 4.01, 30.11], [-0.02, 3.6, 30.57], [2.48, 5.26, 29.62], [-0.27, 5.62, 29.11], [0.97, 2.49, 28.51], [-0.07, 0.12, 27.93], [-1.5, 3.56, 27.68], [1.57, 4.74, 27.12], [-0.89, 6.14, 26.31], [0.3, 1.46, 25.76], [-0.14, 3.9, 25.5], [-2.43, 2.84, 25.01], [2.1, 3.98, 24.37], [-1.42, 5.1, 23.72], [-3.54, 3.95, 22.95], [-0.22, 2.48, 23.16], [0.97, 5.54, 22.46], [2.23, 3.14, 21.66], [-2.45, 4.54, 20.6], [-0.07, 3.76, 21.05], [-1.08, 1.66, 20.34], [0.05, 6.04, 19.87]], "largest_force_eV_per_A": 0.026}, "notes_on_the_results": {"warnings": ["ScAs has few states at its Fermi level, which its faces, strain or doping can therefore move, and it's calculated without spin–orbit coupling."]}, "run_times": ["structure search with the learned potential PET-MAD and D3 (47 atoms): 158 s on 16 vCPUs (Intel Xeon).", "r²SCAN+rVV10 relaxation of a slab in our DFT code, 5 runs (20 to 47 atoms): 38 to 192 s each on 16 vCPUs (AMD EPYC, Intel Xeon).", "r²SCAN+rVV10 single point of a slab in our DFT code, 5 runs (20 to 47 atoms): 101 to 486 s each on 16 vCPUs (Intel Xeon)."]}